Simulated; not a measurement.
{"material": "amorphous SiO₂/largely crystalline HfO₂ with an oxide layer of 50% Al and 50% Ta, at 10.9×10¹⁴ cations/cm²", "family": "thinner and thicker dipole layers between amorphous silica and largely crystalline hafnia", "design": {"dopant": "Ta", "codopant": "Al", "share": 50, "cations": 12}, "added_cations_1e14_per_cm2": {"Al": 5.44, "Ta": 5.44}, "method": "Learned potentials made this structure. NEP89 quenched the two films, and PET-MAD relaxed them, and then, with every mass set to 25 u, melted the middle of the stack at 5000 K, held it at 3200 K for 4.5 ps, cooled it to 1400 K in 9 ps and then to 100 K, and relaxed it. r²SCAN at 500 eV (PAW, Γ point, dipole correction) then relaxed it for up to 12 steps, towards 0.12 eV/Å. Atoms tagged 0 stayed where the potentials put them, and those tagged 2 moved as one body. The undoped stacks' and crystalline oxides' values were calculated beforehand in the DFT code, with the same PAW files. A threshold shift is the vacuum step of a blank, which is the same stack with a layer of HfO₂, less this stack's. The blank's layer has as many cations as this one. What HSE06 adds to the blank is taken from a blank with eight. No cell was tested for whether bonds still join the silica to the hafnia.", "check_against_measurements": "At this dose the method failed its check. With La, Al and Y, mean shifts from the blank were 0.37 V off, where predicting no shift gives 0.29, though the three came out in the measured order. From the stack with no layer, which wasn't the check's zero, they were 0.20 V off. The measured values were interpolated or scaled from other doses, and the other elements and quantities are unchecked at this one. Measured with Al alone, in other stacks: +40 mV for each 10¹⁴/cm² (Suarez-Segovia et al., IEEE Electron Device Letters), and +0.12 V for 0.56 nm of its oxide (Zheng et al., IEEE Transactions on Electron Devices, 2022). Measured with Ta alone, in other stacks: about +0.1 V from a cap of unknown dose (Sato et al., VLSI Symposium 2008).", "limits": "There is no silicon channel, gate metal or fixed charge, and the layer was put at the interface by hand. The potentials have no explicit long-range electrostatics. PET-MAD's energies favour large dipoles more than r²SCAN's do, so it probably exaggerates differences between layers. The slab's free faces can set its gap. The melt's height is fixed by an assumed volume for each oxide, which the added thickness mostly repeats.", "note": "This is one small glass. Its step scatters from glass to glass by 0.6 to 1.2 V, depending on the layer, so only the mean of many is a prediction. A state's shares are as the DFT code divides it among the atoms, and another division would give other shares.", "zero_of_the_shifts": "The blank only adds HfO₂ to HfO₂, which should shift nothing, yet its vacuum step lies 0.41 ± 0.05 V from that of the stack with no layer, for an unknown cause. So the zero of these shifts is unsure by about that much, and those from the blank were mostly more negative than the measured ones.", "threshold_shift_of_all_cells_V": {"mean": 0.024, "standard_error": 0.073, "cells": 128, "mean_from_the_stack_with_no_layer": 0.434}, "r2SCAN": {"vacuum_step_hafnia_less_silica_eV": -0.551, "slab_gap_eV": 4.102, "highest_filled_state_shares": {"Si": 0.0, "O": 0.95, "Hf": 0.05, "Ta": 0.0, "Al": 0.0}, "lowest_empty_state_shares": {"Si": 0.03, "O": 0.37, "Hf": 0.02, "Ta": 0.55, "Al": 0.02}, "threshold_shift_V": -1.676, "largest_force_left_eV_per_angstrom": 0.099, "dopants": {"Al": {"effective_coordination_number": 3.84, "oxygen_bond_angstrom": 1.78, "share_of_its_oxygens_on_Si": 0.57, "share_of_its_oxygens_on_Hf": 0.05}, "Ta": {"effective_coordination_number": 4.51, "oxygen_bond_angstrom": 1.911, "share_of_its_oxygens_on_Si": 0.16, "share_of_its_oxygens_on_Hf": 0.4}}, "Si_O_Si_bridges": 41, "oxygens_on_one_Si": 14, "O_O_bonds": 0}, "structure_from_the_learned_potentials": {"cell_angstrom": [10.5, 10.5, 31.0], "elements": "Si O O O O O O Si O Si O O Si O Si Si O O O O O O O Si O Si Si Si O Si O O Si O Si O O O Si Si O O O O O O Si Si O O O O O O Si Si O O O O O Si Si O O O O Si O Si O Si O Hf Hf O Hf Hf Hf O O Hf Hf O O Hf Hf O Hf O O O O O O O Hf O Hf Hf O O O Hf O O O O O O Hf O O Hf O O O Hf O O O Hf O O O Hf O Hf O O O O O O O Hf Hf O Hf Hf O O O O O O O O O Ta O O O Al O Al Al O O Ta O O O O Al O Ta O O Al O O O Ta O Al Ta O O Ta", "tags": "000101010101000101100110101010011100000101101001111000110010110010111110122221212221221211212122211112212211221111111222222112211121212112212111111111111111111111111111111111111111", "positions_angstrom": [[4.192, 7.309, 6.574], [10.113, 2.678, 7.25], [5.676, 0.878, 5.452], [3.502, 8.134, 12.826], [7.445, 2.252, 6.957], [4.075, 2.322, 17.946], [2.158, 2.069, 6.728], [7.382, 10.111, 12.91], [2.629, 6.923, 6.346], [2.032, 7.71, 13.63], [1.363, 6.406, 8.674], [2.244, 7.742, 10.553], [7.486, 5.762, 8.908], [6.693, 7.176, 8.795], [5.198, 10.013, 6.271], [8.694, 0.234, 10.11], [8.448, 8.192, 6.707], [7.806, 5.33, 10.413], [5.266, 6.448, 14.499], [10.499, 6.681, 6.307], [5.989, 3.708, 5.584], [3.748, 2.595, 10.777], [8.86, 7.391, 11.962], [3.377, 1.341, 7.524], [9.632, 7.26, 14.601], [1.363, 6.176, 7.047], [0.892, 0.434, 11.7], [5.959, 2.256, 6.334], [5.934, 2.762, 12.622], [1.162, 3.162, 7.41], [6.44, 9.789, 7.292], [8.467, 5.107, 12.926], [2.494, 6.279, 9.914], [7.661, 0.196, 11.395], [8.837, 1.728, 7.555], [5.156, 6.067, 6.214], [8.263, 9.516, 9.11], [6.666, 4.734, 7.954], [5.213, 7.354, 9.412], [9.524, 4.104, 13.604], [4.788, 8.552, 5.668], [6.883, 4.175, 14.82], [4.172, 6.075, 9.891], [4.737, 2.256, 7.434], [1.983, 6.102, 13.549], [1.644, 3.34, 8.966], [6.424, 5.077, 6.36], [6.045, 5.408, 15.503], [0.426, 4.118, 12.815], [7.34, 8.489, 17.992], [0.353, 0.679, 13.185], [8.926, 6.031, 8.225], [8.643, 1.626, 9.162], [3.774, 10.405, 6.94], [1.872, 4.799, 12.591], [7.82, 6.117, 11.84], [4.245, 7.67, 8.172], [7.83, 5.786, 5.86], [4.734, 8.575, 10.525], [1.404, 4.589, 6.724], [9.861, 9.131, 16.746], [9.645, 8.076, 13.21], [8.938, 6.659, 6.714], [8.978, 0.225, 6.942], [10.186, 10.433, 10.706], [2.813, 1.052, 9.021], [2.02, 5.171, 11.022], [2.357, 2.276, 9.974], [1.31, 1.901, 11.124], [3.246, 8.772, 11.245], [6.316, 6.634, 11.987], [8.029, 9.513, 7.5], [10.05, 6.275, 17.018], [9.569, 1.497, 25.121], [4.321, 9.331, 24.02], [0.822, 7.892, 25.545], [6.07, 1.496, 25.122], [0.747, 3.243, 20.086], [9.569, 6.747, 25.12], [4.349, 9.658, 21.84], [2.571, 8.214, 23.728], [7.819, 9.334, 24.024], [2.57, 6.743, 25.117], [4.347, 4.355, 21.852], [0.817, 5.451, 25.487], [0.82, 4.08, 24.019], [9.581, 5.828, 21.426], [7.815, 5.453, 25.494], [2.5, 0.636, 21.468], [0.761, 1.701, 21.562], [7.821, 2.646, 25.548], [6.125, 1.995, 19.899], [6.07, 2.966, 23.732], [0.761, 9.638, 21.825], [7.821, 7.895, 25.548], [4.319, 7.892, 25.546], [7.819, 4.083, 24.022], [4.324, 6.913, 21.753], [7.824, 8.319, 20.113], [6.1, 0.615, 21.431], [9.603, 9.811, 19.611], [2.57, 2.964, 23.727], [4.318, 2.642, 25.546], [4.306, 8.43, 20.247], [7.815, 0.204, 25.496], [9.558, 0.244, 23.537], [6.085, 4.452, 19.888], [7.77, 0.703, 17.775], [0.822, 2.642, 25.545], [2.566, 0.239, 23.535], [2.61, 5.778, 21.421], [0.848, 6.893, 21.646], [6.279, 9.85, 19.878], [4.361, 3.168, 20.096], [2.488, 9.899, 19.895], [3.107, 0.512, 16.284], [9.684, 1.114, 15.882], [0.821, 9.33, 24.02], [9.569, 8.218, 23.732], [6.065, 0.243, 23.536], [0.817, 0.201, 25.489], [4.32, 4.081, 24.019], [2.567, 5.489, 23.535], [7.916, 9.595, 21.801], [9.608, 7.292, 19.899], [6.07, 6.744, 25.121], [6.064, 5.492, 23.534], [6.028, 5.8, 21.409], [2.657, 7.307, 19.991], [0.808, 4.373, 21.834], [4.32, 0.201, 25.492], [7.804, 6.866, 21.599], [6.071, 8.217, 23.733], [4.29, 1.688, 21.563], [9.558, 5.493, 23.535], [7.806, 3.163, 20.293], [9.563, 0.525, 21.314], [9.57, 2.968, 23.732], [2.57, 1.494, 25.119], [0.854, 8.359, 20.173], [4.32, 5.45, 25.49], [5.681, 10.076, 15.999], [9.491, 1.951, 19.709], [9.476, 4.447, 19.983], [7.869, 1.671, 21.706], [8.839, 2.66, 13.694], [1.385, 8.383, 18.135], [7.771, 4.35, 21.917], [5.096, 2.245, 15.155], [2.925, 0.666, 18.138], [3.028, 3.789, 13.121], [2.534, 1.915, 19.769], [2.445, 3.493, 15.909], [5.422, 7.535, 13.196], [0.721, 8.294, 12.832], [4.472, 0.555, 15.174], [9.406, 0.987, 14.16], [4.374, 9.827, 18.371], [0.681, 3.719, 18.048], [1.035, 4.532, 16.483], [4.977, 4.756, 16.523], [7.407, 0.836, 14.001], [0.999, 0.723, 17.964], [6.179, 9.11, 13.12], [6.8, 2.585, 14.18], [8.865, 9.518, 13.445], [6.332, 9.963, 17.765], [1.929, 8.275, 15.12], [5.979, 7.32, 19.942], [8.882, 6.104, 15.729], [1.98, 6.103, 16.639], [2.335, 10.096, 11.471], [3.971, 0.717, 13.436], [4.169, 2.376, 12.605], [2.614, 4.412, 19.934], [4.177, 3.244, 16.385], [0.768, 7.72, 16.608], [9.888, 4.599, 15.157], [7.264, 6.256, 16.157], [9.689, 0.283, 17.567]]}, "structure_after_r2SCAN": {"cell_angstrom": [10.5, 10.5, 31.0], "elements": "Si O O O O O O Si O Si O O Si O Si Si O O O O O O O Si O Si Si Si O Si O O Si O Si O O O Si Si O O O O O O Si Si O O O O O O Si Si O O O O O Si Si O O O O Si O Si O Si O Hf Hf O Hf Hf Hf O O Hf Hf O O Hf Hf O Hf O O O O O O O Hf O Hf Hf O O O Hf O O O O O O Hf O O Hf O O O Hf O O O Hf O O O Hf O Hf O O O O O O O Hf Hf O Hf Hf O O O O O O O O O Ta O O O Al O Al Al O O Ta O O O O Al O Ta O O Al O O O Ta O Al Ta O O Ta", "tags": "000101010101000101100110101010011100000101101001111000110010110010111110122221212221221211212122211112212211221111111222222112211121212112212111111111111111111111111111111111111111", "positions_angstrom": [[4.192, 7.309, 6.574], [10.113, 2.678, 7.25], [5.676, 0.878, 5.452], [3.539, 8.218, 12.723], [7.445, 2.252, 6.957], [4.26, 2.496, 17.65], [2.158, 2.069, 6.728], [7.44, 10.256, 12.865], [2.629, 6.923, 6.346], [2.057, 7.862, 13.521], [1.363, 6.406, 8.674], [2.292, 7.866, 10.429], [7.486, 5.762, 8.908], [6.693, 7.176, 8.795], [5.198, 10.013, 6.271], [8.718, 0.245, 10.089], [8.448, 8.192, 6.707], [7.802, 5.365, 10.416], [5.361, 6.702, 14.505], [10.499, 6.681, 6.307], [5.989, 3.708, 5.584], [3.775, 2.689, 10.723], [8.851, 7.566, 11.831], [3.377, 1.341, 7.524], [9.653, 7.46, 14.482], [1.363, 6.176, 7.047], [0.921, 0.495, 11.66], [5.959, 2.256, 6.334], [6.121, 2.914, 12.382], [1.162, 3.162, 7.41], [6.44, 9.789, 7.292], [8.648, 5.307, 12.838], [2.501, 6.358, 9.9], [7.669, 0.287, 11.334], [8.837, 1.728, 7.555], [5.156, 6.067, 6.214], [8.263, 9.516, 9.11], [6.666, 4.734, 7.954], [5.213, 7.354, 9.412], [9.641, 4.305, 13.588], [4.788, 8.552, 5.668], [6.912, 4.406, 14.608], [4.178, 6.104, 9.916], [4.737, 2.256, 7.434], [2.012, 6.247, 13.566], [1.644, 3.34, 8.966], [6.424, 5.077, 6.36], [6.148, 5.602, 15.426], [0.584, 4.178, 12.894], [7.59, 8.772, 17.739], [0.39, 0.77, 13.14], [8.926, 6.031, 8.225], [8.643, 1.626, 9.162], [3.774, 10.405, 6.94], [1.979, 4.93, 12.604], [7.868, 6.247, 11.786], [4.245, 7.67, 8.172], [7.83, 5.786, 5.86], [4.786, 8.638, 10.465], [1.404, 4.589, 6.724], [10.07, 9.539, 16.658], [9.67, 8.225, 13.075], [8.938, 6.659, 6.714], [8.978, 0.225, 6.942], [10.217, 10.461, 10.672], [2.813, 1.052, 9.021], [1.99, 5.321, 11.039], [2.392, 2.302, 9.966], [1.318, 1.965, 11.094], [3.292, 8.873, 11.157], [6.354, 6.734, 11.97], [8.029, 9.513, 7.5], [10.21, 6.634, 16.907], [9.818, 1.834, 24.862], [4.57, 9.667, 23.761], [1.071, 8.228, 25.285], [6.319, 1.832, 24.862], [1.033, 3.545, 19.838], [9.818, 7.083, 24.861], [4.601, 9.975, 21.581], [2.82, 8.55, 23.468], [8.068, 9.67, 23.764], [2.82, 7.08, 24.858], [4.594, 4.671, 21.578], [1.066, 5.787, 25.227], [1.069, 4.416, 23.759], [9.826, 6.112, 21.169], [8.064, 5.79, 25.234], [2.74, 0.952, 21.231], [0.961, 2.01, 21.263], [8.07, 2.982, 25.288], [6.329, 2.272, 19.644], [6.319, 3.302, 23.473], [1.0, 9.96, 21.582], [8.07, 8.231, 25.288], [4.568, 8.228, 25.287], [8.068, 4.42, 23.762], [4.574, 7.222, 21.502], [8.071, 8.605, 19.864], [6.332, 0.913, 21.177], [9.817, 10.075, 19.399], [2.819, 3.3, 23.467], [4.567, 2.979, 25.286], [4.554, 8.71, 20.01], [8.064, 0.541, 25.237], [9.807, 0.581, 23.277], [6.334, 4.734, 19.625], [7.881, 1.029, 17.584], [1.072, 2.978, 25.286], [2.815, 0.576, 23.276], [2.852, 6.083, 21.168], [1.09, 7.199, 21.42], [6.507, 10.122, 19.635], [4.6, 3.45, 19.864], [2.732, 10.194, 19.684], [3.221, 0.682, 16.05], [9.831, 1.488, 15.788], [1.07, 9.666, 23.76], [9.818, 8.555, 23.473], [6.314, 0.58, 23.276], [1.066, 0.538, 25.229], [4.569, 4.418, 23.76], [2.816, 5.826, 23.275], [8.152, 9.91, 21.548], [9.866, 7.566, 19.652], [6.319, 7.08, 24.861], [6.313, 5.829, 23.275], [6.281, 6.098, 21.144], [2.891, 7.596, 19.75], [1.071, 4.688, 21.575], [4.57, 0.537, 25.232], [8.054, 7.172, 21.341], [6.32, 8.553, 23.473], [4.53, 2.006, 21.35], [9.807, 5.83, 23.276], [8.019, 3.466, 20.002], [9.783, 0.818, 21.07], [9.819, 3.304, 23.473], [2.819, 1.831, 24.859], [1.098, 8.655, 19.967], [4.569, 5.786, 25.231], [5.857, 10.364, 15.775], [9.694, 2.152, 19.289], [9.73, 4.674, 19.76], [8.123, 1.993, 21.406], [8.912, 2.878, 13.624], [1.666, 8.776, 17.941], [8.003, 4.66, 21.638], [5.102, 2.485, 14.82], [3.12, 0.886, 17.912], [3.232, 4.013, 13.025], [2.805, 2.207, 19.545], [2.565, 3.81, 15.675], [5.475, 7.7, 13.14], [0.75, 8.374, 12.67], [4.583, 0.738, 14.961], [9.482, 1.201, 14.105], [4.59, 10.057, 18.136], [0.899, 4.039, 17.836], [1.209, 4.897, 16.295], [5.107, 4.906, 16.432], [7.523, 1.035, 13.891], [1.212, 1.079, 17.808], [6.222, 9.27, 13.073], [6.96, 2.82, 13.956], [8.911, 9.656, 13.358], [6.533, 10.218, 17.534], [1.974, 8.575, 14.938], [6.225, 7.596, 19.682], [8.996, 6.369, 15.694], [2.136, 6.455, 16.518], [2.37, 10.179, 11.42], [4.126, 0.835, 13.216], [4.35, 2.554, 12.531], [2.846, 4.699, 19.681], [4.254, 3.458, 16.137], [0.883, 8.111, 16.492], [9.951, 4.851, 15.12], [7.383, 6.358, 16.149], [9.855, 0.744, 17.512]]}, "run_times": ["melt and quench of 2 cells with the learned potential PET-MAD, 64 runs (180 atoms): 3,320 to 6,117 s each on 4 vCPUs (AMD EPYC, Intel Xeon).", "r²SCAN relaxation, 128 runs (180 atoms): 128 to 906 s each on 16 vCPUs (AMD EPYC, Intel Xeon).", "HSE06 single point, 4 runs (180 atoms): 454 to 671 s each on 16 vCPUs (AMD EPYC)."]}